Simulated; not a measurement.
{"step": "SiHCl3* → SiCl3* + H*", "face": "Cu(111)", "about": "Part of a network of reactions for the thermal atomic layer deposition of Cu on itself. The slab was cut from the crystal at rev-vdW-DF2's lattice (a = 3.608 Å), and is 6.2 Å thick, with its lowest 50% of atoms held. In rev-vdW-DF2's tests of this slab with Cl, CO and an adatom, a finer k-mesh than the energies' moved an energy of adsorption by up to 0.02 eV (1.4%), a wider cell (where the site was the same) by 0.03 eV (2.2%), and more held layers by 0.04 eV (3.0%), where the percentages are of those energies' mean size.", "method": "Plane-wave PAW DFT in our DFT code. rev-vdW-DF2 made the structures and vibrations, from starts that learned potentials proposed, and r²SCAN+rVV10, optB88-vdW and RPBE are single points on those structures. optB88-vdW is close kin to rev-vdW-DF2, so their agreement shows little, and RPBE has no dispersion, so it binds large fragments too weakly. A star marks what is adsorbed. Each fragment is alone in its cell on a clean face, where a film that grows is crowded and rough. Energies are electronic, with no zero-point energy unless they say so. The slab is Cu64, with its lowest 32 atoms held, in a cell of 0.90 nm² by 25 Å, with a dipole correction. Its k-mesh is 2×2 shifted for structures and 4×4 shifted for energies, which are extrapolated from a Gaussian smearing of 0.2 eV. Each energy had a search for lower electronic states. rev-vdW-DF2's also tested for a magnet, and the other methods have spin only where it found one. Wavenumbers are with the slab held still, so by the reduced mass the stretch of a bond to one of its atoms is too low, by up to about half where that atom is much the lighter. Reactants and products are each at their lowest found, and apart, from runs that aren't among those timed here. For a metal complex that any cycle doses, a whole silane, H2, O2, O3 and N2O, that is only among the forms in which it lands from the gas. Free molecules and solids were relaxed in rev-vdW-DF2 too, in cells and meshes of their own, and each method has one cutoff for them and the slab. Atoms count as bonded within 1.22 times the sum of their covalent radii plus 0.1 Å, and hollows of different stacking aren't told apart.", "search": "The learned potential PET-MAD began 18 scans and 40 guesses with the bonds half made, and refined the lowest, which it also tried at 24 other places. Another learned potential climbed from 32 copies of the lowest tops. DFT tried 3 of the lowest paths, and a lower one may exist. Moves between sites and conformers are taken to be faster than the step. One calculator jumped between all these structures, which is the likely cause of any warning on its trajectory's energy.", "known_errors": ["Against 15 barriers of small molecules on Ru, Rh, Ir and NiAl, derived from measurements (three are those of functionals that match molecular beams, one of them RPBE), the mean absolute error was 0.41 eV (46% of the mean size) in rev-vdW-DF2, 0.50 (55%) in r²SCAN+rVV10, 0.35 (39%) in optB88-vdW and 0.16 (18%) in RPBE. On average rev-vdW-DF2 put the 7 from the gas 0.56 eV (77%) too low, the 5 splittings on the surface 0.29 eV (31%) too low and the 3 recombinations 0.28 eV (22%) too high. In rev-vdW-DF2, 29 differences between them of over 0.2 eV (0.87 on average) were 58% off, and 86% had the right sign. So rev-vdW-DF2 missed our pass mark (0.2 eV and 25%, with differences under 50% off and 85% right in sign). RPBE met it. Trends between faces are barely tested. No measured case had a halogen, a precursor or a large ligand, or was on Mo or a silicide.", "A random 162 steps were searched again on PET-MAD alone, about three times as hard and from another seed. In rev-vdW-DF2 its top was over 0.1 eV lower (about 14% of a typical barrier) in 24, and that much higher in 11. Only 10 of the lower ones were converged saddles that lead to the products, and those were at most 0.5 eV lower.", "As a test of the program alone, VASP made r²SCAN+rVV10 single points on the same structures for 1099 steps of smaller fragments without spin. Its barriers differed from our DFT code's by a mean 0.004 eV (0.6% of their mean size), and by at most 0.03."], "outcome": "The top is a saddle that was converged on DFT's forces, with a negative curvature along its mode. DFT relaxations from its two sides gave the structures before and after it. Those could stop at 0.05 eV/Å, so either may be a shelf and no true minimum.", "top_above_the_reactants_eV": {"rev-vdW-DF2": 0.27, "r²SCAN+rVV10": 0.17, "optB88-vdW": 0.37, "RPBE": 0.51, "range": "0.34 eV, 103% of their mean size (0.20 eV without RPBE)"}, "top_above_the_free_molecule_eV": {"rev-vdW-DF2": -0.09, "r²SCAN+rVV10": -0.33, "optB88-vdW": -0.12, "RPBE": 0.84, "range": "1.17 eV, 339% of their mean size (0.24 eV without RPBE)", "signs": "differ, but only by RPBE's"}, "reaction_energy_eV": {"rev-vdW-DF2": -0.54, "r²SCAN+rVV10": -0.78, "optB88-vdW": -0.42, "RPBE": -0.23, "range": "0.55 eV, 112% of their mean size (0.36 eV without RPBE)", "signs": "agree"}, "rates": {"about": "By transition-state theory, at kT/h over the highest in free energy of the top and the two sides, with no tunnelling, diffusion or count of equivalent paths. Where two fragments meet, a constant is per site, and is to be multiplied by both coverages. The adsorbate's atoms vibrate harmonically on a rigid slab, with imaginary modes and those under 50 cm⁻¹ raised to that, which understates the entropy of what is loosely bound.", "°C": [200, 300, 400], "forward": {"rev-vdW-DF2_zero_point_change_to_the_top_eV": -0.07, "rev-vdW-DF2_prefactor_over_the_top_at_300_°C_per_s": "1.6e+12", "log10_rate_constant_per_s": {"rev-vdW-DF2": [10.0, 10.4, 10.7], "r²SCAN+rVV10": [11.1, 11.3, 11.5], "optB88-vdW": [8.9, 9.5, 10.0], "RPBE": [7.5, 8.3, 8.9], "range": [3.6, 3.0, 2.6], "range_without_RPBE": [2.2, 1.8, 1.5]}}, "backward": {"rev-vdW-DF2_zero_point_change_to_the_top_eV": 0.0, "rev-vdW-DF2_prefactor_over_the_top_at_300_°C_per_s": "4.0e+12", "log10_rate_constant_per_s": {"rev-vdW-DF2": [3.9, 5.5, 6.5], "r²SCAN+rVV10": [2.5, 4.2, 5.5], "optB88-vdW": [4.1, 5.6, 6.6], "RPBE": [4.7, 6.1, 7.1], "range": [2.2, 1.9, 1.6], "range_without_RPBE": [1.6, 1.4, 1.1]}}, "from_the_gas": {"about": "Of an ideal gas that is trapped at every collision, and then either leaves or takes this step, on 15 sites a nm².", "collisions_per_site_and_s_at_10_Pa": [6900.0, 6300.0, 5800.0], "log10_chance_per_collision": {"rev-vdW-DF2": [-2.6, -2.6, -2.6], "r²SCAN+rVV10": [-0.3, -0.6, -0.9], "optB88-vdW": [-2.3, -2.4, -2.5], "RPBE": [-12.5, -10.8, -9.6], "range": [12.2, 10.2, 8.7], "range_without_RPBE": [2.3, 2.0, 1.7]}}}, "in_rev-vdW-DF2": {"apart": {"SiHCl3*": "no bond to the slab", "SiCl3*": "Si to 1 Cu; Cl to 1 Cu", "H*": "H to 3 Cu"}, "along_the_path": {"before": {"eV_against_the_top_on_the_structures_mesh": -0.2, "parting_Si2–H3_Å": 1.51, "bonded": "no bond to the slab"}, "top": {"eV_against_the_top_on_the_structures_mesh": 0.0, "parting_Si2–H3_Å": 1.63, "bonded": "Si to 1 Cu; H to 1 Cu"}, "after": {"eV_against_the_top_on_the_structures_mesh": -0.77, "parting_Si2–H3_Å": 4.21, "bonded": "Si to 1 Cu; H to 3 Cu"}}, "at_the_top": {"bonds_to_the_slab_Å": {"Si2–Cu(s)": [2.57], "H3–Cu(s)": [1.63]}, "own_bonds_Å": {"Cl1–Si2": 2.06, "Si2–H3": 1.63, "Si2–Cl4": 2.08, "Si2–Cl5": 2.06}, "bader_charge_e": -0.13, "bader_charges_e": {"Cl1": -0.72, "Si2": 2.52, "H3": -0.49, "Cl4": -0.71, "Cl5": -0.72}, "work_function_eV": {"clean": 5.02, "with_it": 4.96}, "d_band_centre_of_the_bonded_atoms_when_clean_eV": -2.44, "largest_move_of_a_slab_atom_Å": 0.07, "wavenumbers_cm-1": "130i 15 18 21 51 86 149 167 195 352 402 516 543 1043 1379", "structure_Å": "Cl1 0.00 0.00 3.23; Si2 1.92 -0.44 2.63; H3 1.78 -1.53 1.42; Cl4 3.06 1.28 2.87; Cl5 2.74 -1.78 3.96; Cu(s) 1.93 -0.63 0.06"}}, "notes": ["SiHCl3* is taken as it lands from the gas, with no full bond from its Si to the slab. A form with one may be much lower, and may be the one in which it lands on another face.", "In RPBE the reactant lies above the free molecule at this structure, so that method's rates here mean little."], "run_times": ["a search for a fragment's poses with the learned potential PET-MAD (69 atoms): 400 s on 16 vCPUs (AMD EPYC).", "a search for a step's saddles with the learned potential PET-MAD (69 atoms): 935 s on 16 vCPUs (AMD EPYC).", "rev-vdW-DF2 search for a saddle and its ends in our DFT code, with the learned potential PET-MAD choosing the steps, 2 runs (69 atoms): 410 to 1,003 s each on 16 vCPUs (AMD EPYC).", "rev-vdW-DF2 relaxation of a slab in our DFT code (64 atoms): 33 s on 16 vCPUs (AMD EPYC).", "rev-vdW-DF2 single point on a slab in our DFT code, with a search for lower electronic states, 3 runs (64 to 69 atoms): 22 to 612 s each on 16 vCPUs (AMD EPYC, Intel Xeon).", "r²SCAN+rVV10 single point on a slab in our DFT code, with a search for lower electronic states, 2 runs (64 to 69 atoms): 210 to 768 s each on 16 vCPUs (AMD EPYC, Intel Xeon).", "optB88-vdW single point on a slab in our DFT code, with a search for lower electronic states, 2 runs (64 to 69 atoms): 73 to 141 s each on 16 vCPUs (Intel Xeon).", "RPBE single point on a slab in our DFT code, with a search for lower electronic states, 2 runs (64 to 69 atoms): 50 to 68 s each on 16 vCPUs (AMD EPYC).", "searches for saddles and their ends with a learned potential, and not DFT (69 atoms): 19 s on one shared H100.", "rev-vdW-DF2 force constants of an adsorbate by finite differences in our DFT code (69 atoms): 1,270 s on 16 vCPUs (Intel Xeon)."]}